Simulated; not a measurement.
{"formula": "Cu5GaGe", "space_group": "Cmcm", "property": "orbital make-up of the electronic states", "method": {"name": "r²SCAN, with Löwdin's projections of the states", "program": "our DFT code", "known_error": "In our tests on 61 crystals, our DFT code and VASP agreed within 0.05 eV on a centre and 1 point on a share nine times in ten, but another choice of orbitals often changes a share by 10 to 60% of itself, and typically moves a centre by 0.1 eV, or by 0.3 for an early metal's d and 0.7 for a metal's p."}, "notes": ["Our DFT code projects the states on free atoms' orbitals, made orthogonal by Löwdin's method, and our own script averages over energy, so counts and shares are approximate.", "A shell's centre is the mean energy of the middle 80% of its filled states, over all its element's atoms, and its marks are the means around their 10% and 90% points. Its count includes its share of the bonds, so a formally empty shell has one too.", "Energies are from the Fermi level, and states are counted down to −12 eV, or −17 for Ga 4s, Ga 4p, Ge 4s and Ge 4p. A shell may have gaps between its marks, so its centre is a mean and needn't be a level. Weight in a distant band can pull a mark far out, and the centre too.", "Densities of states are of both spins, and are converged to about 5%, except beside narrow peaks and in dips. Those at the Fermi level are averaged over about 0.1 eV, so beside a steep edge they take in its tail.", "The rest of the states lies in shells that aren't named, such as most elements' outer s, or in no orbital, as between the atoms. Most metals' empty p shells aren't projected on, so their neighbours' counts and shares take in part of that weight."], "values": {"filled_shells": {"Cu 3d": {"electrons_per_atom": 9.7, "centre_eV": -3.37, "lower_mark_eV": -4.8, "upper_mark_eV": -2.2}, "Ga 4s": {"electrons_per_atom": 1.3, "centre_eV": -7.17, "lower_mark_eV": -9.7, "upper_mark_eV": -1.5}, "Ga 4p": {"electrons_per_atom": 2.7, "centre_eV": -4.0, "lower_mark_eV": -7.7, "upper_mark_eV": -0.7}, "Ge 4s": {"electrons_per_atom": 1.5, "centre_eV": -9.02, "lower_mark_eV": -11.2, "upper_mark_eV": -2.3}, "Ge 4p": {"electrons_per_atom": 3.3, "centre_eV": -3.87, "lower_mark_eV": -7.2, "upper_mark_eV": -0.6}}, "states_at_the_fermi_level_per_eV_per_atom": 0.28, "mean_states_per_eV_per_atom_in_ranges_from_the_fermi_level": {"−1.5 to 0 eV": 0.36, "−0.3 to 0 eV": 0.31, "0 to 0.3 eV": 0.26, "0 to 1.5 eV": 0.2}, "shares_at_the_fermi_level_percent": {"Cu 3d": 28, "Ge 4p": 27, "Ga 4p": 18, "Ga 4s": 4, "Ge 4s": 2, "the rest": 21}, "states_at_the_fermi_level_per_eV_per_atom_of_its_element": {"Cu 3d": 0.11, "Ga 4s": 0.08, "Ga 4p": 0.35, "Ge 4s": 0.046, "Ge 4p": 0.54}}, "structure": {"cell": {"a": 7.531, "b": 4.984, "c": 9.77}, "sites": [["Cu", "4c", 0, 0.0942, 0.25], ["Cu", "16h", 0.2283, 0.3556, 0.1164], ["Ga", "4a", 0, 0, 0], ["Ge", "4c", 0, 0.6087, 0.25]], "relaxed_in": "r²SCAN", "starting_structure": "a calculated one from the Alexandria database"}, "ground_state": {"method": "r²SCAN", "program": "our DFT code", "energy_above_hull_meV_per_atom": 82, "magnetic_order": "none"}, "notes_on_the_results": {"notes": ["Within 1.5 eV of the Fermi level the density of states, per eV and atom and averaged over about 0.1 eV, is highest (0.44) at −1.15 eV. Within 1.5 eV of the Fermi level it is lowest (0.16) at +1.25 eV."]}, "run_times": {"this_property": ["Our DFT code, r²SCAN single point with density of states (14 atoms, 324 k-points, 1,792-point k-mesh for the density of states): 56 s on 16 vCPUs (Intel Xeon)."]}}